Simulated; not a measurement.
{"formula": "Fe2CoInN", "space_group": "P4/mmm", "property": "magnetocrystalline anisotropy and orbital moments", "method": {"name": "r²SCAN with spin–orbit coupling, in the projected form, by second variation, summed by tetrahedra, without the spins' canting", "program": "dft", "known_error": "On 20 ferromagnetic metals in our tests, given their measured structures and orders, it had the measured easy direction for 16 and the anisotropy constant within a factor of two for 10, but another order can reverse its sign. r²SCAN has no unique form for spins that can tilt. On 60 random magnets with small cells, in the DFT code but with smearing, older PAW data and coarser k-meshes, the spin–orbit part in its multicollinear form, which we trust less, differed from the projected form's by a median of 21%, and had the other sign for 6."}, "notes": ["The anisotropy is for 0 K, and includes the dipolar energy. We haven't tested the orbital moments against measurements.", "The remaining notes are on the crystal's structure and ground state.", "r²SCAN can give a metal moments that are too large, or that the real one lacks, and can choose the wrong order."], "structure": {"cell": {"a": 3.852, "c": 3.922}, "sites": [["Fe", "2e", 0, 0.5, 0.5], ["Co", "1a", 0, 0, 0], ["In", "1c", 0.5, 0.5, 0], ["N", "1b", 0, 0, 0.5]], "relaxed_in": "r²SCAN", "starting_structure": "a calculated one from the Alexandria database"}, "values": {"anisotropy_constant_MJ_per_m3": -0.98, "anisotropy_energy_meV_per_magnetic_atom": -0.12, "easy_plane_at_right_angles_to": "c", "direction_is_clear_of_the_k_point_error": true, "field_that_turns_it_out_of_the_plane_T": 2.2, "spin_magnetisation_T": 1.09, "orbital_moments_μB": {"spins along c": {"Fe": 0.019, "Co": 0.07, "In": -0.003, "N": 0.004}, "spins along a": {"Fe": 0.048, "Co": 0.035, "In": -0.005, "N": 0.004}}}, "ground_state": {"method": "r²SCAN", "program": "dft", "energy_above_hull_meV_per_atom": 161, "magnetic_order": "ferromagnetic"}, "notes_on_the_results": {"notes": ["Spin–orbit coupling is added to the collinear state by second variation. In r²SCAN the spin moments within atomic spheres are Fe 2.12, Co 1.15, In −0.10, N 0.08 μB. The magnetic atoms are taken to be those of Fe and Co.", "The spins lie in the plane at right angles to c. Along c they cost 0.118 meV per magnetic atom more, so K = −0.98 MJ/m³, to within about 0.03 from the k-points and how they are summed.", "In meV per magnetic atom, the energy along a less that along c is made of −0.098 from spin–orbit coupling in second variation with smearing, −0.007 from removing the smearing and −0.013 from the dipolar fields between the atoms (without a sample's shape). Half the change in each element's spin–orbit energy is Fe +0.027, Co −0.099, In −0.022, N −0.002. That splits what two elements cause together equally between them, and would add up to the first part if second order were exact.", "Orbital moments are means over a site's atoms, projected on orthogonalised (Löwdin) atomic orbitals, in second variation, and positive where parallel to the atom's spin.", "As a magnet it has no easy axis, and so no magnetic hardness.", "The dipolar part is summed over the spin density of the run without spin–orbit coupling. It leaves out each atom's field on itself, taking an atom to be all the points that lie nearest to it. With touching spheres as the atoms, it would be −0.010 meV per magnetic atom, in place of −0.013.", "In its projected form, r²SCAN sees the spin density only along the direction that is being tested, so a tilt of the spins away from that direction has no exchange field. Symmetry lets the spins cant when they lie along some of these directions. The projected form leaves out the energy of that canting, which can exceed the whole anisotropy, and reverse its sign.", "The finest k-mesh has 5,488 points. The directions' energies are summed on it by tetrahedra, which have no smearing but converge more slowly with the k-mesh. The density, the spin and orbital moments and the elements' shares have a Gaussian smearing of 0.1 eV. The PAW data and the cutoff, of 561 eV, are the defaults of the DFT code."]}, "run_times": {"this_property": ["r²SCAN single point (5 atoms, 686 k-points, spin-polarised): 13 s on 4 vCPUs (Intel Xeon).", "NumPy and SciPy, dipolar sum over the spin density: 2 s on 4 vCPUs (Intel Xeon).", "r²SCAN single point with force-theorem magnetic anisotropy, continued from the converged state (5 atoms, 686 k-points, 5,488-point k-mesh for the non-self-consistent bands, spin-polarised): 63 s on 4 vCPUs (Intel Xeon).", "Together these used 5.2 vCPU-minutes."]}}